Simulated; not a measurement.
{"film": "amorphous Ga–Zn oxide (Ga:Zn = 1:1)", "defect": "one added H", "series": "Added H atoms in amorphous Ga–Zn oxide (Ga:Zn = 1:1), from site to site", "method": "Plane-wave PAW DFT in our DFT code, at the one k-point (¼, ¼, ¼) and at the film's own fixed lattice. r²SCAN found the structures, with the middle of a smooth cutoff at 330 eV in the searches and then at 540 eV. HSE06, DD-PBE0 and HISS are single points at those structures, at 510 eV. DD-PBE0 has 1/ε∞ = 0.306 of exact exchange, by the film's calculated ε∞, and HISS is a double range-separated hybrid. An even number of electrons was relaxed without spin, and then tested for a lower magnetic state in r²SCAN, but in the hybrids only at saddles with a narrow gap. \"HSE06, relaxed\" is no single point, but has each structure converged again in HSE06. At each charge DFT relaxed starting structures about the site, and for a full shell that stayed there a learned potential proposed more. The lowest form at the site was taken, which needn't be the lowest in the cell. Where hops were searched, it then settled, step by step, into any lower minimum that it reaches with its electrons kept, either over less than 0.2 eV or, if that minimum is no hop away, by a way no higher than its lowest hop. Values are for the settled form unless they say otherwise. H was searched throughout one sphere, of radius 3.5 Å about an O, so its forms lie at different places. At +1 it's a hydroxyl. At −1 it was searched as H⁻ on metal, and separately as a hydroxyl beside two electrons that metals trap within 4.2 Å of the H, and a level takes the lower of those in each method unless it says otherwise. That second search mostly began by drawing two metals together as the O between them made way. It had no learned potential, hops or settling, so how fast its form arises is unknown, and charge 0 wasn't started from it. A hop moves an O or H by over 1.5 Å to another site, or changes what an H is bonded to. It keeps any trapped electrons at every minimum and saddle on its way, and in r²SCAN has a barrier back of at least 0.15 eV. Its barrier is r²SCAN's highest saddle over the start, with no zero-point energy or correction for images. Where it has several, those within 0.1 eV of that one were tested too, and some lower ones, as where its prefactor is large. Its rate adds the waiting time over any of them that lengthens the wait by a quarter or more in some method. An untested one may still be the slowest. A rate is along that one way, and counts no time in any minimum but the start. A hop's end may fall further. A single hop may be undone, so these aren't the activation energies of diffusion. Climbing-image nudged elastic bands (NEBs) ran towards the likeliest neighbouring minima. A saddle was sought at each hump, and any that converged was relaxed down both sides, until saddles, or NEBs with no hump, joined the two ends, or a few rounds had run. The lowest hops found are given, with each sort of end in turn. Rates are from harmonic transition-state theory with quantum modes and no thermal expansion, times Skodje and Truhlar's tunnelling factor for a parabolic barrier. A prefactor is one saddle's rate divided by exp(−barrier/kT), so it includes the zero-point energy, which the barrier leaves out. Every method's rate has r²SCAN's prefactor, in which any other mode within 15 cm⁻¹ of zero counts as 15. The modes are the whole cell's, at the lower cutoff. Structures and charges are r²SCAN's. In, Ga and Zn count as bonded to O within 2.65, 2.35 and 2.5 Å, and to H within 2.45, 2.2 and 2.25. A bond to O is broken or made if it passes that by 0.15 Å on both sides. Coordinates are in Å from the O, the vacant site, the H or the middle of two H.", "film's_making": "The film is modelled by 8 cubic, periodic and stoichiometric cells of 162 atoms, with no surface and no hydrogen of their own. A learned potential cooled each from a melt, at 10 K/ps from 1,900 to 700 K, at no pressure. r²SCAN relaxed the cells to zero pressure, though a cube keeps a shear stress of about 1 GPa, and aged them: it put a vacancy (neutral, and +2) or a proton at each O, or a hydride beside each metal atom, relaxed, undid that and relaxed again, and kept any form that was over 0.04 eV lower with no O–O or metal–metal bond. A wider search can still find lower ones. A sputtered or ALD film isn't made so, and its structure may differ.", "known_errors": "At 34 sites r²SCAN's search was repeated with twice the effort and another seed. Of their 50 lowest barriers, 37 stayed within 0.05 eV. The rest moved by a median of 24%, and three several-fold, mostly as the defect began in another form. At the full cutoff and with opposite finite differences, 12 hops' r²SCAN prefactors moved by 0.08 of a decade (root mean square; 20%), but the harmonic approximation itself wasn't tested. Converged again in cells eight times as large, in r²SCAN at the lower cutoff, 61 barriers moved by 0.10 eV (root mean square; 12% of their mean), and most where the defect rearranges the film widely. Nine more had saddles whose filled level lay over r²SCAN's conduction edge or within 0.3 eV of it, and at least four of those ionised. Even with their electrons kept at the defect, the nine fell by 25% on average (17% in HSE06 at those structures), and two by over 75%. At the same structures, 31 r²SCAN barriers differed in VASP by 0.05 eV (root mean square; 6%). Against the RPA at the same structures, 36 barriers of defects with H were on average 12% lower in r²SCAN, and 7 to 8% in HSE06 and DD-PBE0, while HISS's scattered by 12%. For 24 of bare vacancies, the root mean square difference was 5% in HSE06 and DD-PBE0, 10% in r²SCAN and 14% in HISS. ", "lab_check": "We found no measurement of single hops in a film, or of H⁻'s, so only H⁺'s long-range diffusion was tested. For H⁺ in crystalline In₂O₃, HSE06's diffusivity at 450 °C was 6 times the measured one, within our bar of 30 times, but its activation energy was 44% (0.21 eV) too high, which misses our bar of 25%. In amorphous InGaZnO₄, HSE06's diffusivity (a geometric mean of eight cells) was off from four measured ones by a factor of 12 (from the logarithms' root mean square), within the bar of 30, being about 12 times too low at 100 °C and 19 times too high at 400. Its activation energy was 54% (0.44 eV) over the slope through those four, which misses the bar of 25%, and the other methods' were 46 to 68% over. The search was widened after the first comparison, in which HSE06 had a factor of 14 and 61%. The four are from one study, by way of a later paper's figure, of films rich in H whose ratio we took to be 1:1:1, and don't lie on one line: deuterium's slope up to 200 °C is 0.89 eV, and H's from 300 °C is 1.29. In crystalline ZnO, where we set no bar as measured slopes disagree, HSE06's diffusivity at 300 °C was about 85 times two measured ones, which traps may lower. Models of films' anneals and transistors' drift that were built on like calculations have missed their tests against measurements.", "cell": {"atoms": "Ga36 Zn36 O90", "side_Å": 12.61, "film's_density_g/cm³": 5.17}, "site": "cell 1, site 118, an O that was chosen at random, apart from its cell's others", "charges": [{"charge": "+1", "start": {"hydrogen_is": "a hydroxyl", "hydrogen": [{"nearest_O_Å": 0.989, "next_O_Å": 1.73, "between_those_O_Å": 2.68, "nearest_O's_metals": "Ga at 1.90 Å (4 O), Zn at 2.14 Å (4 O), Zn at 2.33 Å (4 O)", "Bader_charge_e": 0.61}]}, "search": "37 relaxations at neighbouring places, 29 NEBs and 34 saddles", "hops": [{"hop": "the proton moves to another O", "saddles_on_the_way": 1, "H_moves_Å": [2.45], "film's_change": {"furthest_move": "O by 1.34 Å", "move_over_0.5_Å": "7 O, 5 Zn and 1 Ga", "bonds_broken": "1 Ga–O and 5 Zn–O", "bonds_made": "1 Ga–O and 7 Zn–O"}, "saddle": {"its_unstable_mode_moves_most": "H", "hydrogen": [{"nearest_O_Å": 1.147, "next_O_Å": 1.27, "between_those_O_Å": 2.41, "nearest_O's_metals": "Ga at 2.05 Å (4 O), Zn at 2.13 Å (4 O), Zn at 2.14 Å (4 O)", "Bader_charge_e": 0.62}], "atoms_within_3.5_Å_of_the_moving_H_xyz": "H 0.00 0.00 0.00; O -0.43 -0.87 -0.62; O 0.58 0.95 0.60; Zn 0.89 0.15 -1.95; Zn -0.80 0.88 2.04; Ga 0.33 -2.33 0.61; Zn -2.18 0.03 -1.45; O -2.39 0.61 1.06; O 2.56 -0.16 -0.94; Ga 2.35 0.83 1.19; O 1.46 -1.90 1.99; Zn 0.85 3.02 0.42; O 1.40 -2.82 -0.86; O -0.37 -0.37 3.40", "imaginary_wavenumber_cm⁻¹": 345}, "end": {"hydrogen_is": "a hydroxyl", "hydrogen": [{"nearest_O_Å": 0.995, "next_O_Å": 1.62, "between_those_O_Å": 2.62, "nearest_O's_metals": "Ga at 1.89 Å (5 O), Zn at 2.03 Å (4 O), Zn at 2.21 Å (5 O)", "Bader_charge_e": 0.62}]}, "end_over_the_start_eV": {"r²SCAN": 0.62, "HSE06": 0.73, "DD-PBE0": 0.82, "HISS": 1.04, "HSE06, relaxed": 0.74}, "barrier_eV": {"r²SCAN": 0.82, "HSE06": 0.93, "DD-PBE0": 1.02, "HISS": 1.23, "HSE06, relaxed": 0.94}, "barrier's_range_across_methods": {"eV": 0.41, "percent_of_their_mean": 42}, "zero-point_change_eV": -0.2, "rates": {"100 °C": {"prefactor_THz": 2400.0, "log10_of_the_rate_per_second": {"r²SCAN": 4.3, "HSE06": 2.9, "DD-PBE0": 1.7, "HISS": -1.2, "HSE06, relaxed": 2.8}, "range_in_decades": 5.6, "H's_rate_over_D's": 2.6}, "250 °C": {"prefactor_THz": 630.0, "log10_of_the_rate_per_second": {"r²SCAN": 6.9, "HSE06": 5.9, "DD-PBE0": 5.0, "HISS": 3.0, "HSE06, relaxed": 5.8}, "range_in_decades": 4.0, "H's_rate_over_D's": 2.0}, "400 °C": {"prefactor_THz": 320.0, "log10_of_the_rate_per_second": {"r²SCAN": 8.4, "HSE06": 7.6, "DD-PBE0": 6.9, "HISS": 5.3, "HSE06, relaxed": 7.5}, "range_in_decades": 3.1, "H's_rate_over_D's": 1.7}}}, {"hop": "the proton moves to another O", "saddles_on_the_way": 3, "H_moves_Å": [3.46], "film's_change": {"furthest_move": "O by 1.79 Å", "move_over_0.5_Å": "4 O, 1 Ga and 1 Zn", "bonds_broken": "1 Ga–O and 4 Zn–O", "bonds_made": "1 Ga–O and 5 Zn–O"}, "saddle": {"its_unstable_mode_moves_most": "H", "hydrogen": [{"nearest_O_Å": 1.13, "next_O_Å": 1.28, "between_those_O_Å": 2.39, "nearest_O's_metals": "Zn at 1.88 Å (4 O), Zn at 1.98 Å (4 O), Zn at 2.03 Å (4 O)", "Bader_charge_e": 0.59}], "atoms_within_3.5_Å_of_the_moving_H_xyz": "H 0.00 0.00 0.00; O -0.42 0.10 1.04; O 0.55 -0.43 -1.08; Zn 0.26 -1.78 0.71; Zn 0.91 1.39 1.38; Ga -0.74 0.70 -1.97; Zn -2.22 0.91 0.83; O -2.35 0.71 -1.09; Zn 2.54 -0.64 -1.42; O 0.06 2.34 -2.11; O 1.88 2.67 0.09; O 1.54 -2.15 2.05; O 2.77 0.74 1.78; O -0.55 -3.38 0.09", "imaginary_wavenumber_cm⁻¹": 345}, "end": {"hydrogen_is": "a hydroxyl", "hydrogen": [{"nearest_O_Å": 0.983, "next_O_Å": 1.69, "between_those_O_Å": 2.64, "nearest_O's_metals": "Ga at 1.93 Å (4 O), Zn at 2.08 Å (4 O)", "Bader_charge_e": 0.59}]}, "end_over_the_start_eV": {"r²SCAN": 0.5, "HSE06": 0.46, "DD-PBE0": 0.47, "HISS": 0.48, "HSE06, relaxed": 0.46}, "barrier_eV": {"r²SCAN": 0.92, "HSE06": 0.92, "DD-PBE0": 0.95, "HISS": 1.05, "HSE06, relaxed": 0.92}, "barrier's_range_across_methods": {"eV": 0.14, "percent_of_their_mean": 14}, "zero-point_change_eV": -0.14, "other_saddles_that_slow_it": [{"over_r²SCAN's_highest_eV": {"r²SCAN": -0.15, "HSE06": -0.06, "DD-PBE0": -0.03, "HISS": 0.04}, "imaginary_wavenumber_cm⁻¹": 163, "zero-point_change_eV": -0.1, "prefactor_THz": {"100 °C": 250.0, "250 °C": 170.0, "400 °C": 150.0}}], "rates": {"100 °C": {"prefactor_THz": 540.0, "log10_of_the_rate_per_second": {"r²SCAN": 2.3, "HSE06": 2.3, "DD-PBE0": 1.7, "HISS": -0.4, "HSE06, relaxed": 2.2}, "range_in_decades": 2.7, "H's_rate_over_D's": 2.5}, "250 °C": {"prefactor_THz": 210.0, "log10_of_the_rate_per_second": {"r²SCAN": 5.4, "HSE06": 5.4, "DD-PBE0": 5.0, "HISS": 3.6, "HSE06, relaxed": 5.3}, "range_in_decades": 1.8, "H's_rate_over_D's": 1.9}, "400 °C": {"prefactor_THz": 130.0, "log10_of_the_rate_per_second": {"r²SCAN": 7.2, "HSE06": 7.1, "DD-PBE0": 6.8, "HISS": 5.8, "HSE06, relaxed": 7.1}, "range_in_decades": 1.4, "H's_rate_over_D's": 1.7}}, "notes": ["Its rates, and H's over D's (in r²SCAN), count the other saddle given too, while the barrier and the prefactor beside them are those of r²SCAN's highest alone. A height over it is from single points at both saddles, as the search left them, with spin tested only at a narrow gap. Relaxed HSE06 takes HSE06's."]}, {"hop": "the proton moves to another O", "saddles_on_the_way": 3, "H_moves_Å": [3.61], "film's_change": {"furthest_move": "O by 1.23 Å", "move_over_0.5_Å": "5 O, 1 Ga and 2 Zn", "bonds_broken": "1 Ga–O and 2 Zn–O", "bonds_made": "1 Ga–O and 4 Zn–O"}, "saddle": {"its_unstable_mode_moves_most": "H", "hydrogen": [{"nearest_O_Å": 1.199, "next_O_Å": 1.25, "between_those_O_Å": 2.43, "nearest_O's_metals": "Zn at 1.90 Å (4 O), Zn at 1.97 Å (5 O), Zn at 2.01 Å (4 O)", "Bader_charge_e": 0.6}], "atoms_within_3.5_Å_of_the_moving_H_xyz": "H 0.00 0.00 0.00; O 0.64 -0.05 1.02; O -0.66 0.35 -1.00; Zn -0.84 1.08 1.44; Ga 0.90 0.63 -1.99; Zn 1.72 -1.64 0.42; O 2.25 -0.28 -0.98; Zn 2.27 1.03 0.89; O -2.33 -0.18 1.73; Zn -2.55 0.45 -1.38; Zn -2.44 -2.00 1.09; O -1.05 2.97 1.19; O -1.99 -2.63 -0.79; O 0.83 -3.31 -0.01", "imaginary_wavenumber_cm⁻¹": 816}, "end": {"hydrogen_is": "a hydroxyl", "hydrogen": [{"nearest_O_Å": 0.978, "next_O_Å": 2.14, "between_those_O_Å": 3.1, "nearest_O's_metals": "Ga at 1.98 Å (4 O), Zn at 2.18 Å (4 O), Zn at 2.20 Å (5 O)", "Bader_charge_e": 0.59}]}, "end_over_the_start_eV": {"r²SCAN": 0.21, "HSE06": 0.28, "DD-PBE0": 0.34, "HISS": 0.48, "HSE06, relaxed": 0.29}, "barrier_eV": {"r²SCAN": 1.02, "HSE06": 1.07, "DD-PBE0": 1.14, "HISS": 1.35, "HSE06, relaxed": 1.08}, "barrier's_range_across_methods": {"eV": 0.33, "percent_of_their_mean": 29}, "zero-point_change_eV": -0.18, "rates": {"100 °C": {"prefactor_THz": 2100.0, "log10_of_the_rate_per_second": {"r²SCAN": 1.5, "HSE06": 0.9, "DD-PBE0": -0.1, "HISS": -2.9, "HSE06, relaxed": 0.8}, "range_in_decades": 4.4, "H's_rate_over_D's": 3.8}, "250 °C": {"prefactor_THz": 490.0, "log10_of_the_rate_per_second": {"r²SCAN": 4.8, "HSE06": 4.4, "DD-PBE0": 3.7, "HISS": 1.7, "HSE06, relaxed": 4.3}, "range_in_decades": 3.2, "H's_rate_over_D's": 2.6}, "400 °C": {"prefactor_THz": 250.0, "log10_of_the_rate_per_second": {"r²SCAN": 6.7, "HSE06": 6.4, "DD-PBE0": 5.8, "HISS": 4.3, "HSE06, relaxed": 6.3}, "range_in_decades": 2.5, "H's_rate_over_D's": 2.2}}}]}, {"charge": "−1", "start": {"hydrogen_is": "H on metal", "hydrogen": [{"nearest_O_Å": 2.516, "its_metals": "Zn at 1.72 Å (4 O), Zn at 1.76 Å (4 O)", "Bader_charge_e": -0.47}]}, "search": "22 relaxations at neighbouring places, 17 NEBs and 22 saddles", "ionising": "It can give electrons to the conduction band, as it becomes a hydroxyl. In r²SCAN the lowest such way found has its top 1.69 eV over the start. That is only an upper bound, and has no rate, since the band lies well over its true edge at this k-point.", "hops": [{"hop": "H moves among the metals", "saddles_on_the_way": 1, "H_moves_Å": [4.87], "film's_change": {"furthest_move": "O by 0.70 Å", "move_over_0.5_Å": "1 O and 1 Zn", "bonds_broken": "1 Zn–O", "bonds_made": "1 Ga–O and 1 Zn–O"}, "saddle": {"its_unstable_mode_moves_most": "H", "hydrogen": [{"nearest_O_Å": 2.18, "its_metals": "Zn at 1.56 Å (3 O), Zn at 1.63 Å (4 O)", "Bader_charge_e": -0.4}], "atoms_within_3.5_Å_of_the_moving_H_xyz": "H 0.00 0.00 0.00; Zn -1.04 -0.74 0.89; Zn -0.54 0.81 -1.31; O 1.53 -0.89 1.27; O 1.31 -0.10 -1.83; Ga 2.36 -0.33 -0.27; O -2.44 0.10 -0.60; O -0.11 2.57 -0.52; O -1.21 0.71 2.26; Zn -0.97 2.55 1.18; Ga 0.63 -1.73 -2.37; O 2.72 1.44 0.34; O -1.49 -2.50 1.35; O 1.36 -2.79 -1.11; Zn 0.50 0.33 3.26; Zn 1.84 2.79 -0.79; O -1.19 -1.66 -2.78", "imaginary_wavenumber_cm⁻¹": 230}, "end": {"hydrogen_is": "H on metal", "hydrogen": [{"nearest_O_Å": 2.426, "its_metals": "Zn at 1.76 Å (4 O), Ga at 1.86 Å (4 O)", "Bader_charge_e": -0.49}]}, "end_over_the_start_eV": {"r²SCAN": 0.11, "HSE06": 0.17, "DD-PBE0": 0.2, "HISS": 0.26, "HSE06, relaxed": 0.17}, "barrier_eV": {"r²SCAN": 0.77, "HSE06": 0.78, "DD-PBE0": 0.8, "HISS": 0.8, "HSE06, relaxed": 0.78}, "barrier's_range_across_methods": {"eV": 0.03, "percent_of_their_mean": 4}, "zero-point_change_eV": 0.02, "rates": {"100 °C": {"prefactor_THz": 1.6, "log10_of_the_rate_per_second": {"r²SCAN": 1.8, "HSE06": 1.7, "DD-PBE0": 1.5, "HISS": 1.4, "HSE06, relaxed": 1.6}, "range_in_decades": 0.4, "H's_rate_over_D's": 0.9}, "250 °C": {"prefactor_THz": 2.2, "log10_of_the_rate_per_second": {"r²SCAN": 4.9, "HSE06": 4.8, "DD-PBE0": 4.7, "HISS": 4.6, "HSE06, relaxed": 4.8}, "range_in_decades": 0.3, "H's_rate_over_D's": 1.0}, "400 °C": {"prefactor_THz": 2.6, "log10_of_the_rate_per_second": {"r²SCAN": 6.6, "HSE06": 6.6, "DD-PBE0": 6.4, "HISS": 6.4, "HSE06, relaxed": 6.5}, "range_in_decades": 0.2, "H's_rate_over_D's": 1.0}}}, {"hop": "H moves among the metals", "saddles_on_the_way": 1, "H_moves_Å": [4.89], "film's_change": {"furthest_move": "O by 0.61 Å", "move_over_0.5_Å": "2 O and 4 Zn", "bonds_broken": "1 Zn–O", "bonds_made": "3 Zn–O"}, "saddle": {"its_unstable_mode_moves_most": "H", "hydrogen": [{"nearest_O_Å": 2.249, "its_metals": "Ga at 1.67 Å (4 O), Zn at 1.67 Å (3 O)", "Bader_charge_e": -0.46}], "atoms_within_3.5_Å_of_the_moving_H_xyz": "H 0.00 0.00 0.00; Ga 0.32 1.51 0.64; Zn 0.08 -0.91 -1.40; O 1.07 0.25 1.96; O -0.09 2.03 -1.18; O 1.05 -2.17 -0.25; O -1.88 -0.79 -1.33; Ga 1.50 -1.50 1.40; Zn -2.59 -0.47 0.40; O -0.84 2.26 1.83; O -2.87 1.63 -0.21; O 1.81 2.74 0.59", "imaginary_wavenumber_cm⁻¹": 151}, "end": {"hydrogen_is": "H on metal", "hydrogen": [{"nearest_O_Å": 2.524, "its_metals": "Zn at 1.72 Å (4 O), Zn at 1.75 Å (3 O), Zn at 2.19 Å (4 O)", "Bader_charge_e": -0.45}]}, "end_over_the_start_eV": {"r²SCAN": 0.09, "HSE06": 0.06, "DD-PBE0": 0.03, "HISS": -0.09, "HSE06, relaxed": 0.06}, "barrier_eV": {"r²SCAN": 1.29, "HSE06": 1.31, "DD-PBE0": 1.33, "HISS": 1.42, "HSE06, relaxed": 1.31}, "barrier's_range_across_methods": {"eV": 0.13, "percent_of_their_mean": 10}, "zero-point_change_eV": 0.0, "rates": {"100 °C": {"prefactor_THz": 0.76, "log10_of_the_rate_per_second": {"r²SCAN": -5.5, "HSE06": -5.8, "DD-PBE0": -6.1, "HISS": -7.3, "HSE06, relaxed": -5.8}, "range_in_decades": 1.8, "H's_rate_over_D's": 1.0}, "250 °C": {"prefactor_THz": 0.79, "log10_of_the_rate_per_second": {"r²SCAN": -0.5, "HSE06": -0.7, "DD-PBE0": -0.9, "HISS": -1.8, "HSE06, relaxed": -0.7}, "range_in_decades": 1.3, "H's_rate_over_D's": 1.0}, "400 °C": {"prefactor_THz": 0.82, "log10_of_the_rate_per_second": {"r²SCAN": 2.3, "HSE06": 2.1, "DD-PBE0": 1.9, "HISS": 1.3, "HSE06, relaxed": 2.1}, "range_in_decades": 1.0, "H's_rate_over_D's": 1.0}}}]}], "note_on_the_runs": "A run of rough relaxations has up to four, with the time of all and the steps of the longest.", "run_times": ["rough r²SCAN relaxations of a search, in our DFT code, 16 runs (163 atoms): 220 to 2,571 s each on 4 vCPUs (AMD EPYC, Intel Xeon).", "rough r²SCAN bands, with their saddles and descents, in our DFT code, 46 runs (163 atoms): 287 to 9,667 s each on 4 vCPUs (AMD EPYC, Intel Xeon).", "r²SCAN saddle search and single point, in our DFT code, 6 runs (163 atoms): 272 to 646 s each on 8 vCPUs (Intel Xeon).", "single points in HSE06, DD-PBE0, HISS, with the search for lower states, in our DFT code, 6 runs (163 atoms): 39 to 56 s each on one H100.", "HSE06 saddle search and single point, in our DFT code, 5 runs (163 atoms): 25 to 35 s each on one H100.", "r²SCAN relaxation and single point, in our DFT code, 5 runs (163 atoms): 152 to 430 s each on 8 vCPUs (AMD EPYC, Intel Xeon).", "single points in HSE06, DD-PBE0, HISS, with the search for lower states, in our DFT code, 4 runs (163 atoms): 553 to 1,496 s each on 16 vCPUs (AMD EPYC, Intel Xeon).", "HSE06 relaxation and single point, in our DFT code, 4 runs (163 atoms): 322 to 617 s each on 16 vCPUs (AMD EPYC, Intel Xeon).", "the whole cell's rough r²SCAN force constants, by finite differences, in our DFT code, 7 runs (163 atoms): 2,938 to 8,403 s each on 16 vCPUs (AMD EPYC, Intel Xeon).", "HSE06 relaxation and single point, in our DFT code (163 atoms): 33 s on one H100.", "the whole cell's rough r²SCAN force constants, by finite differences, in our DFT code (163 atoms): 171 s on one H100.", "single points in r²SCAN, HSE06, DD-PBE0, HISS, with the search for lower states, in our DFT code, 3 runs (163 atoms): 41 to 56 s each on one H100."]}